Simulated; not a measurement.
{"formula": "Y2RhCuAl4", "space_group": "Amm2", "property": "electric field gradients and quadrupole couplings", "method": {"name": "r²SCAN", "program": "dft", "known_error": "In our tests on 74 crystals, 83 quadrupole couplings of various elements lay typically 10% from the measured ones, and within 25% four times in five, though small ones can be far off."}, "notes": ["The gradients are for atoms at rest. Vzz is the tensor's principal value of largest size. A coupling is the size of eQVzz/h, for the isotope's tabulated quadrupole moment Q (Stone, IAEA, INDC(NDS)-0833, 2021). A site's number counts its element's sites in the structure's order."], "caution": "Some of these results are doubtful; see the notes after them.", "values": {"sites": {"Y1": {"Vzz_1e21_V_per_m2": -9.71, "asymmetry": 0.67}, "Y2": {"Vzz_1e21_V_per_m2": 4.85, "asymmetry": 0.98}, "Rh": {"Vzz_1e21_V_per_m2": 3.34, "asymmetry": 0.08}, "Cu": {"Vzz_1e21_V_per_m2": 3.22, "asymmetry": 0.24, "Vzz_axis": "along a", "isotope": "63Cu", "quadrupole_coupling_size_MHz": 17.1, "highest_NQR_line_MHz": 8.66}, "Al1": {"Vzz_1e21_V_per_m2": 2.51, "asymmetry": 0.3, "isotope": "27Al", "quadrupole_coupling_size_MHz": 8.91, "highest_NQR_line_MHz": 2.63}, "Al2": {"Vzz_1e21_V_per_m2": 1.69, "asymmetry": 0.92, "isotope": "27Al", "quadrupole_coupling_size_MHz": 6.0, "highest_NQR_line_MHz": 1.61}}}, "structure": {"cell": {"a": 6.93, "b": 4.139, "c": 10.322}, "sites": [["Y", "2a", 0, 0, 0], ["Y", "2b", 0.5, 0, 0.1292], ["Rh", "2a", 0, 0, 0.2768], ["Cu", "2b", 0.5, 0, 0.8497], ["Al", "4c", 0.196, 0, 0.7186], ["Al", "4c", 0.3071, 0, 0.4116]], "relaxed_in": "r²SCAN", "starting_structure": "a calculated one from the Open Quantum Materials Database"}, "ground_state": {"method": "r²SCAN", "program": "dft", "energy_above_hull_meV_per_atom": 4, "magnetic_order": "none"}, "notes_on_the_results": {"notes": ["By Löwdin's projections, Cu's d orbitals hold 9.66 electrons, and dxy + dx²−y² − (dxz + dyz)/2 − dz² is +0.01, with z along the axis of Vzz. These counts move charge from anions to cations, so they compare only between sites with like neighbours, and to about 0.03 electron. A positive imbalance makes Vzz more positive, but uneven p orbitals, which aren't counted, often outweigh it.", "At Y1, Y2, Rh, Al1 and Al2, a coarser mesh of k-points may change the gradient by up to a quarter, or by 0.04 × 10²¹ V/m² where it is small.", "Where the asymmetry is near 1, Vzz's sign and axis say little."]}, "run_times": {"this_property": ["r²SCAN single point with electric field gradients, 2 runs (8 atoms): 14 s (1,344 k-points) and 31 s (2,700 k-points) on 16 vCPUs (AMD EPYC).", "r²SCAN single point (8 atoms, 576 k-points): 34 s on 4 vCPUs (AMD EPYC).", "Together these used 14 vCPU-minutes."]}}